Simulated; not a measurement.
{"formula": "Na4SrAs2", "space_group": "R-3m", "property": "effective masses", "method": {"name": "r²SCAN+rVV10 without spin–orbit coupling or phonons, as the bare bands' conductivity masses, averaged over each edge's carriers at 300 K", "program": "The DFT code and BoltzTraP2 26.3.1", "known_error": "In our tests against HSE06 with spin–orbit coupling, r²SCAN's mean masses were 8% off for the electrons of 12 semiconductors and 13% off for the holes of nine, which were mostly too light."}, "notes": ["A carrier's mass is the harmonic mean over directions.", "The distance to the next band is the least at one k-point, among the states within 0.1 eV of the edge.", "Coordinates of k are in the reciprocal axes of the conventional cell."], "caution": "The crystal's structure or ground state is in some doubt; see the notes after the results.", "values": {"electron_mass_mₑ": 0.13, "electron_masses_by_direction_mₑ": {"in the ab plane": 0.15, "along c": 0.11}, "electron_density_of_states_mass_mₑ": 0.12, "effective_density_of_conduction_states_at_300_K_per_cm3": 1.1e+18, "conduction_bottom_at": "Γ", "distance_to_the_next_conduction_band_eV": 1.89, "hole_mass_mₑ": 0.75, "hole_masses_by_direction_mₑ": {"in the ab plane": 2.0, "along c": 0.33}, "hole_density_of_states_mass_mₑ": 2.4, "effective_density_of_valence_states_at_300_K_per_cm3": 9.3e+19, "valence_top_at": "near k = (0.05, 0.05, 0)", "distance_to_the_next_valence_band_eV": 0.0}, "structure": {"cell": {"a": 4.93, "c": 24.977}, "sites": [["Na", "6c", 0, 0, 0.1381], ["Na", "6c", 0, 0, 0.4099], ["Sr", "3a", 0, 0, 0], ["As", "6c", 0, 0, 0.258]], "relaxed_in": "r²SCAN+rVV10", "starting_structure": "a calculated one from the Alexandria database"}, "ground_state": {"method": "r²SCAN+rVV10", "program": "dft", "energy_above_hull_meV_per_atom": 38, "magnetic_order": "none"}, "notes_on_the_results": {"notes": ["The remaining notes are on the crystal's structure and ground state.", "At its size, the gap in r²SCAN+rVV10 is typically 20 to 40% too narrow, by our tests, and can be under half the real one."]}, "run_times": {"this_property": ["r²SCAN+rVV10 single point with band energies, 3 runs (7 atoms, 64 k-points): from 7 s (bands at 1 k-point) to 22 s (bands at 114 k-points) on 4 vCPUs (Intel Xeon), summing to 38 s.", "r²SCAN+rVV10 single point with band energies, 4 runs (7 atoms, 64 k-points): from 6 s (bands at 320 k-points) to 13 s (bands at 156 k-points) on 16 vCPUs, summing to 38 s.", "BoltzTraP2, band interpolation and Boltzmann transport (7 atoms, 4 bands, 527 irreducible k-points): 24 s on 4 vCPUs (AMD EPYC).", "Together these used 14 vCPU-minutes."]}}